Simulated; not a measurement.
{"formula": "CeCoIn5", "space_group": "P4/mmm", "property": "relaxed structure and ground state", "method": {"name": "HSEsol", "program": "dft", "in_general": "The crystal is relaxed with density functional theory in a plane-wave PAW code, using HSEsol, a hybrid of PBEsol with a quarter of exact exchange at short range, with spin. DFT starts from a learned potential's guess (PET-MAD or PET-OMat) where that lies near the starting structure, and from the starting structure too where the guess goes far. A few collinear magnetic orders are tried wherever a moment survives, and the relaxation keeps the starting symmetry unless such an order lowers it. All this is at 0 K, for perfectly ordered crystals, without zero-point energy, spin–orbit coupling, a Hubbard U or long-range dispersion forces. Here r²SCAN relaxes each crystal first and searches its magnetic orders. HSEsol then relaxes it again on a coarser k-mesh, and its energy is corrected to the usual mesh by the change that r²SCAN shows between the two. In HSE06, where we tested it, that leaves an error of about 2 meV per atom in an insulator, and up to 20 in a metal. Where both functionals give a crystal no moments and a gap of over 0.15 eV, and r²SCAN shows that the coarser mesh displaces its structure, that is corrected in the same way.", "caveats": ["Elemental Ce has several states of the f electrons in HSEsol, and we haven't checked that the lowest is found. So a formation energy is less sure than usual.", "In a magnetic alloy or element, HSEsol has several states of the d orbitals, and one of lower symmetry may lie below this one. In our tests in HSE06 one did in four of eight such metals, by 0.04 to 0.21 eV per atom.", "The hcp Co that was compared keeps the crystal's symmetry. In our tests in HSE06, a state of its d orbitals with lower symmetry lay up to 0.11 eV per atom below that, though still above fcc Co.", "HSEsol keeps HSE06's screening length, which HSE06's authors chose partly by its agreement with 13 solids' measured band gaps."]}, "notes": ["Ce's 4f electrons are in the valence. Functionals often place such levels poorly, and we haven't tested HSEsol on them.", "In a magnetic alloy or element, HSEsol has several states of the d orbitals, and one of lower symmetry may lie below this one. In our tests in HSE06 one did in four of eight such metals, by 0.04 to 0.21 eV per atom.", "HSEsol began from r²SCAN's result, and ran on a coarser k-mesh. Its energy is corrected to the usual mesh by the change that r²SCAN shows between the two, which in a metal leaves it uncertain by 5 to 20 meV per atom.", "The hcp Co that was compared keeps the crystal's symmetry. In our tests in HSE06, a state of its d orbitals with lower symmetry lay up to 0.11 eV per atom below that, though still above fcc Co.", "Elemental Ce has several states of the f electrons in HSEsol, and we haven't checked that the lowest is found. So a formation energy is less sure than usual."], "values": {"volume_Å3_per_atom": 22.85, "density_g_per_cm3": 8.03, "formation_energy_eV_per_atom": -0.353, "band_gap_eV": 0.0, "magnetic_order": "antiferromagnetic", "net_spin_moment_μB_per_formula_unit": 0.0, "largest_atomic_spin_moment_μB": 1.77}, "structure": {"cell": {"a": 4.63, "c": 7.461}, "sites": [["Ce", "1a", 0, 0, 0], ["Co", "1b", 0, 0, 0.5], ["In", "1c", 0.5, 0.5, 0], ["In", "4i", 0, 0.5, 0.3058]], "relaxed_in": "HSEsol", "starting_structure": "a measured one from the Crystallography Open Database", "before_relaxation": {"space_group": "P4/mmm", "cell": {"a": 4.601, "c": 7.54}, "sites": [["Ce", "1a", 0, 0, 0], ["Co", "1b", 0, 0, 0.5], ["In", "1c", 0.5, 0.5, 0], ["In", "4i", 0, 0.5, 0.3103]]}}, "measured": ["Measured at an unlisted temperature: a = 4.601 Å and c = 7.540 Å (Izvestiya Akademii Nauk SSSR, Metally, page 213, 1989; COD 1524640). The relaxed volume is 0.2% larger. In the measured cell, the relaxed fractional coordinates put every atom within 0.04 Å of its measured place."], "notes_on_the_results": {"notes": ["Relaxed CeCoIn₅: space group P4/mmm, 7 atoms in the primitive cell, 22.85 Å³ per atom, 8.03 g/cm³", "Neighbours: Ce has 12 In (8 at 3.25 and 4 at 3.27 Å). Co has 8 In at 2.73 Å [cube]. In1 has 8 In at 3.25 Å and 4 Ce at 3.27 Å [cuboctahedron]. In2 has 2 Co at 2.73 Å, 7 In (1 at 2.90, 2 at 3.25 and 4 at 3.27 Å) and 2 Ce at 3.25 Å. The shortest Ce–Co distance is 3.73 Å.", "Formation energy: −0.353 eV per atom, from fcc Ce (space group Fm-3m, ferromagnetic in the lowest state that our search found in HSEsol), ferromagnetic fcc Co (space group Fm-3m; HSEsol puts this form 172 meV per atom lower than hcp Co) and tetragonal In (space group I4/mmm).", "Magnetism: antiferromagnetic, with no net moment. Co spins are opposed in all of the Co–Co pairs at 4.63 Å and in none at 6.55 Å. Ce spins are opposed in all of the Ce–Ce pairs at 4.63 Å and in none at 6.55 Å. The spins form alternating (110) layers, 3.3 Å apart. The moments within atomic spheres, whose radii are about 0.4 of each atom's shortest bond and so grow with it, are Ce ±1.04, Co ±1.77 μB. This order is the lowest that a search in r²SCAN found from seven collinear starts.", "r²SCAN had relaxed the crystal to 22.99 Å³ per atom.", "Band gap (HSEsol): none, so it is a metal."]}, "run_times": {"this_calculation": ["r²SCAN single point, 12 runs: from 9 s (7 atoms, 192 k-points, light settings) to 3.7 min (14 atoms, 96 k-points, spin-polarised, light settings) on 4 vCPUs (AMD EPYC), summing to 16 min.", "r²SCAN single point, 3 runs (14 atoms, spin-polarised): from 37 s to 88 s (both of those: 288 k-points) on 16 vCPUs (Intel Xeon), summing to 2.8 min.", "r²SCAN relaxation, 3 runs (spin-polarised): from 62 s (14 atoms, 128 k-points, 5 steps) to 2.6 min (7 atoms, 576 k-points, 4 steps) on 16 vCPUs, summing to 4.7 min.", "HSEsol single point, with its SCF unconverged (14 atoms, 54 k-points, spin-polarised): 1.8 min on 16 vCPUs (AMD EPYC).", "HSEsol single point, 4 runs (spin-polarised): from 2.2 min (7 atoms, 108 k-points) to 27 min (14 atoms, 54 k-points) on 16 vCPUs, summing to 49 min.", "PBEsol+U single point, 4 runs (spin-polarised): from 4 s (7 atoms, 18 k-points) to 15 s (14 atoms, 8 k-points) on 4 vCPUs (AMD EPYC), summing to 31 s.", "PBEsol+U search for the lowest filling of the orbitals, 2 runs (spin-polarised, light settings): 18 s (7 atoms, 18 k-points) and 50 s (14 atoms, 8 k-points) on 4 vCPUs (Intel Xeon).", "HSEsol relaxation, 2 runs (spin-polarised): 7.8 min (7 atoms, 108 k-points, 5 steps) and 32 min (14 atoms, 54 k-points, 4 steps) on 16 vCPUs.", "Together these used 27 vCPU-hours."]}}